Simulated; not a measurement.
{"formula": "Sc3IrGa5", "space_group": "P-62m", "property": "relaxed structure and formation energy", "method": {"name": "r²SCAN", "program": "dft", "known_error": "On alloys and other crystals with few anions or none in our tests, it missed measured formation enthalpies by 0.05 eV per atom and volumes by 1.5% on average. Its competing phases and elements may have used any of our builds. Put on one zero, their energies agreed within 0.13 meV per atom in nine of ten, but about one magnetic run in fifty ended in another state."}, "notes": ["A learned potential took the relaxation's first steps, and DFT finished it. No distortion of lower symmetry was looked for, except any that an order of spins or orbitals brings, so the crystal may be unstable against one.", "The values with spin–orbit coupling rest on a further run, with no atom moved. All the others leave it out.", "The hull is built from a list of measured and predicted phases of these elements, in the same method. Most of those were relaxed by a learned potential and then loosely by DFT, which in a few left the potential's cell as it was.", "In our tests the cohesive energies of 22 transition metals missed by 0.4 eV per atom on average, and a compound carries its elements' errors in proportion.", "The states at the Fermi level are averaged over about 0.1 eV.", "A label such as Ga1 counts that element's sites, in the structure's order.", "The formation energy is relative to hcp Sc (ferromagnetic in r²SCAN, unlike the real metal; the moments lower that metal by about 40 meV per Sc atom), fcc Ir and α-Ga."], "structure": {"cell": {"a": 6.633, "c": 4.1}, "sites": [["Sc", "3f", 0.416, 0, 0], ["Ir", "1a", 0, 0, 0], ["Ga", "2d", "1/3", "2/3", 0.5], ["Ga", "3g", 0.7574, 0, 0.5]], "relaxed_in": "r²SCAN", "before_relaxation": {"source": "a guess, made by putting other elements into another crystal's structure, and relaxing or resizing it with learned potentials", "space_group": "P-62m", "cell": {"a": 6.633, "c": 4.082}, "sites": [["Sc", "3f", 0.42, 0, 0], ["Ir", "1a", 0, 0, 0], ["Ga", "2d", "1/3", "2/3", 0.5], ["Ga", "3g", 0.7608, 0, 0.5]]}}, "values": {"formation_energy_eV_per_atom": -0.812, "energy_above_hull_meV_per_atom": 0, "cohesive_energy_eV_per_atom": 4.52, "band_gap_eV": 0.0, "states_at_fermi_level_per_eV_per_atom": 0.29, "unenhanced_sommerfeld_coefficient_mJ_per_K2_per_mol_of_atoms": 0.68, "density_g_per_cm3": 7.18, "volume_Å3_per_atom": 17.36, "magnetic_order": "none", "formation_energy_with_spin_orbit_eV_per_atom": -0.81, "band_gap_with_spin_orbit_eV": 0.0, "states_at_fermi_level_with_spin_orbit_per_eV_per_atom": 0.29, "dimensions_of_bonding": 3, "is_polar": false, "nearest_neighbours_Å": {"Ga–Ga": 2.57, "Ir–Ga": 2.61, "Sc–Ir": 2.76}, "neighbours": {"Sc": "1 Ir at 2.76 Å, 10 Ga (4 at 2.86, 2 at 3.05 and 4 at 3.16 Å) and 4 Sc at 3.45 Å", "Ir": "6 Ga at 2.61 Å and 3 Sc at 2.76 Å", "Ga1": "3 Ga at 2.57 Å and 6 Sc at 2.86 Å", "Ga2": "4 Ga (2 at 2.57 and 2 at 2.79 Å), 2 Ir at 2.61 Å and 6 Sc (2 at 3.05 and 4 at 3.16 Å)"}, "lowest_mixture_of_other_formulas": [{"formula": "Sc2IrGa3", "space_group": "P6_3/mmc", "share_of_atoms": 0.667, "formation_energy_eV_per_atom": -0.831, "structure_is_from": "OQMD"}, {"formula": "ScGa2", "space_group": "Imma", "share_of_atoms": 0.333, "formation_energy_eV_per_atom": -0.624, "structure_is_from": "the Materials Project"}], "energy_above_that_mixture_meV_per_atom": -50}, "notes_on_the_results": {"notes": ["Another structure of this formula, one built by analogy with a form of Sc₃CoGa₅, in space group Amm2, lies 71 meV per atom above the crystal.", "The relaxed crystal is itself among the listed phases, one built by analogy with a form of Lu₃CoGa₅.", "No lower state came from starting with parallel spins."]}, "run_times": {"relaxation_and_ground_state": ["The learned potential PET-MAD, first guess at the structure, which DFT may not use (9 atoms): 14 s on 4 vCPUs (AMD EPYC).", "r²SCAN single point, 5 runs (9 atoms): from 8 s (243 k-points, light settings) to 18 s (243 k-points, spin-polarised, light settings) on 4 vCPUs, summing to 70 s.", "r²SCAN relaxation (9 atoms, 324 k-points, 5 steps): 24 s on 4 vCPUs (Intel Xeon).", "r²SCAN single point with band energies (9 atoms, 360 k-points, bands at 134 k-points): 24 s on 4 vCPUs (AMD EPYC).", "r²SCAN single point with density of states (9 atoms, 175 k-points, 1,400-point k-mesh for the density of states): 17 s on 4 vCPUs (AMD EPYC).", "r²SCAN+SOC single point with density of states (9 atoms, 175 k-points, 1,400-point k-mesh for the density of states): 18 s on 16 vCPUs (AMD EPYC).", "Together these used 15 vCPU-minutes."]}}